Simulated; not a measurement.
{"formula": "Hf2ON2", "space_group": "P1", "property": "electric field gradients and quadrupole couplings", "method": {"name": "r²SCAN", "program": "dft", "known_error": "In our tests on 74 crystals, 83 quadrupole couplings of various elements lay typically 10% from the measured ones, and within 25% four times in five, though small ones can be far off."}, "notes": ["The gradients are for atoms at rest. Vzz is the tensor's principal value of largest size. A coupling is the size of eQVzz/h, for the isotope's tabulated quadrupole moment Q (Stone, IAEA, INDC(NDS)-0833, 2021). A site's number counts its element's sites in the structure's order.", "Spin–orbit coupling is left out, which can move the gradients at and beside Hf. In our tests it moved some heavy elements' by next to nothing, and Bi's in Bi₂Se₃ by over half.", "The remaining notes are on the crystal's structure and ground state.", "The gap in r²SCAN is typically 20 to 30% too narrow, by our tests."], "caution": "Some of these results are doubtful; see the notes after them.", "structure": {"cell": {"a": 8.689, "b": 8.705, "c": 8.704, "alpha": 109.6, "beta": 109.45, "gamma": 109.24}, "sites": [["Hf", "1a", 0, 0, 0], ["Hf", "1a", 0.0036, 0.509, 0.5024], ["Hf", "1a", 0.0485, 0.2622, 0.7332], ["Hf", "1a", 0.2193, 0.4714, 0.1884], ["Hf", "1a", 0.2426, 0.21, 0.4716], ["Hf", "1a", 0.2614, 0.7278, 0.9696], ["Hf", "1a", 0.2842, 0.9717, 0.7633], ["Hf", "1a", 0.4716, 0.1842, 0.2251], ["Hf", "1a", 0.4976, 0.427, 0.9391], ["Hf", "1a", 0.5028, 0.9376, 0.4332], ["Hf", "1a", 0.5329, 0.755, 0.7152], ["Hf", "1a", 0.7135, 0.4679, 0.6879], ["Hf", "1a", 0.7543, 0.712, 0.4826], ["Hf", "1a", 0.7638, 0.2411, 0.983], ["Hf", "1a", 0.7929, 0.9817, 0.2628], ["Hf", "1a", 0.966, 0.6921, 0.2267], ["O", "1a", 0.2181, 0.737, 0.2147], ["O", "1a", 0.2675, 0.2728, 0.2509], ["O", "1a", 0.4764, 0.4942, 0.7071], ["O", "1a", 0.5198, 0.995, 0.7045], ["O", "1a", 0.7063, 0.6915, 0.2039], ["O", "1a", 0.7351, 0.9845, 0.0087], ["O", "1a", 0.7841, 0.9939, 0.5165], ["O", "1a", 0.9798, 0.4867, 0.7519], ["N", "1a", 0.0088, 0.2545, 0.4631], ["N", "1a", 0.023, 0.7732, 0.5079], ["N", "1a", 0.0232, 0.9498, 0.2317], ["N", "1a", 0.2067, 0.9504, 0.9643], ["N", "1a", 0.2442, 0.1803, 0.7019], ["N", "1a", 0.2885, 0.71, 0.7361], ["N", "1a", 0.2988, 0.4987, 0.9874], ["N", "1a", 0.4777, 0.6789, 0.4401], ["N", "1a", 0.4879, 0.1847, 0.4888], ["N", "1a", 0.5248, 0.9567, 0.2013], ["N", "1a", 0.5279, 0.2348, 0.0209], ["N", "1a", 0.7202, 0.4496, 0.4306], ["N", "1a", 0.7634, 0.4649, 0.9413], ["N", "1a", 0.7921, 0.7531, 0.7483], ["N", "1a", 0.9758, 0.2032, 0.9232], ["N", "1a", 0.9959, 0.4529, 0.2464]], "relaxed_in": "r²SCAN", "starting_structure": "a calculated one from the Materials Project"}, "values": {"sites": {"Hf1": {"Vzz_1e21_V_per_m2": -11.9, "asymmetry": 0.08, "isotope": "177Hf", "quadrupole_coupling_size_MHz": 973, "highest_NQR_line_MHz": 208}, "Hf2": {"Vzz_1e21_V_per_m2": -16.5, "asymmetry": 0.36, "isotope": "177Hf", "quadrupole_coupling_size_MHz": 1344, "highest_NQR_line_MHz": 284}, "Hf3": {"Vzz_1e21_V_per_m2": -26.1, "asymmetry": 0.48, "isotope": "177Hf", "quadrupole_coupling_size_MHz": 2127, "highest_NQR_line_MHz": 445}, "Hf4": {"Vzz_1e21_V_per_m2": 18.4, "asymmetry": 0.97, "isotope": "177Hf", "quadrupole_coupling_size_MHz": 1501, "highest_NQR_line_MHz": 289}, "Hf5": {"Vzz_1e21_V_per_m2": 31.2, "asymmetry": 0.27, "isotope": "177Hf", "quadrupole_coupling_size_MHz": 2542, "highest_NQR_line_MHz": 541}, "Hf6": {"Vzz_1e21_V_per_m2": 30.3, "asymmetry": 0.39, "isotope": "177Hf", "quadrupole_coupling_size_MHz": 2471, "highest_NQR_line_MHz": 521}, "Hf7": {"Vzz_1e21_V_per_m2": 26.1, "asymmetry": 0.66, "isotope": "177Hf", "quadrupole_coupling_size_MHz": 2130, "highest_NQR_line_MHz": 435}, "Hf8": {"Vzz_1e21_V_per_m2": 24.6, "asymmetry": 0.75, "isotope": "177Hf", "quadrupole_coupling_size_MHz": 2006, "highest_NQR_line_MHz": 404}, "Hf9": {"Vzz_1e21_V_per_m2": -27.0, "asymmetry": 0.81, "isotope": "177Hf", "quadrupole_coupling_size_MHz": 2196, "highest_NQR_line_MHz": 438}, "Hf10": {"Vzz_1e21_V_per_m2": -29.3, "asymmetry": 0.68, "isotope": "177Hf", "quadrupole_coupling_size_MHz": 2386, "highest_NQR_line_MHz": 486}, "Hf11": {"Vzz_1e21_V_per_m2": -29.3, "asymmetry": 0.33, "isotope": "177Hf", "quadrupole_coupling_size_MHz": 2391, "highest_NQR_line_MHz": 507}, "Hf12": {"Vzz_1e21_V_per_m2": -21.9, "asymmetry": 0.7, "isotope": "177Hf", "quadrupole_coupling_size_MHz": 1787, "highest_NQR_line_MHz": 363}, "Hf13": {"Vzz_1e21_V_per_m2": 29.9, "asymmetry": 0.59, "isotope": "177Hf", "quadrupole_coupling_size_MHz": 2434, "highest_NQR_line_MHz": 503}, "Hf14": {"Vzz_1e21_V_per_m2": 29.8, "asymmetry": 0.57, "isotope": "177Hf", "quadrupole_coupling_size_MHz": 2430, "highest_NQR_line_MHz": 503}, "Hf15": {"Vzz_1e21_V_per_m2": -27.1, "asymmetry": 0.39, "isotope": "177Hf", "quadrupole_coupling_size_MHz": 2212, "highest_NQR_line_MHz": 466}, "Hf16": {"Vzz_1e21_V_per_m2": -19.2, "asymmetry": 0.86, "isotope": "177Hf", "quadrupole_coupling_size_MHz": 1566, "highest_NQR_line_MHz": 309}, "O1": {"Vzz_1e21_V_per_m2": -1.93, "asymmetry": 0.77, "isotope": "17O", "quadrupole_coupling_size_MHz": 1.2, "highest_NQR_line_MHz": 0.329}, "O2": {"Vzz_1e21_V_per_m2": 1.81, "asymmetry": 0.96, "isotope": "17O", "quadrupole_coupling_size_MHz": 1.12, "highest_NQR_line_MHz": 0.298}, "O3": {"Vzz_1e21_V_per_m2": 2.3, "asymmetry": 0.82, "isotope": "17O", "quadrupole_coupling_size_MHz": 1.42, "highest_NQR_line_MHz": 0.388}, "O4": {"Vzz_1e21_V_per_m2": 2.28, "asymmetry": 0.87, "isotope": "17O", "quadrupole_coupling_size_MHz": 1.41, "highest_NQR_line_MHz": 0.382}, "O5": {"Vzz_1e21_V_per_m2": 2.09, "asymmetry": 0.87, "isotope": "17O", "quadrupole_coupling_size_MHz": 1.29, "highest_NQR_line_MHz": 0.349}, "O6": {"Vzz_1e21_V_per_m2": -2.34, "asymmetry": 0.87, "isotope": "17O", "quadrupole_coupling_size_MHz": 1.45, "highest_NQR_line_MHz": 0.391}, "O7": {"Vzz_1e21_V_per_m2": -1.73, "asymmetry": 0.94, "isotope": "17O", "quadrupole_coupling_size_MHz": 1.07, "highest_NQR_line_MHz": 0.286}, "O8": {"Vzz_1e21_V_per_m2": -1.87, "asymmetry": 0.74, "isotope": "17O", "quadrupole_coupling_size_MHz": 1.16, "highest_NQR_line_MHz": 0.32}, "N1": {"Vzz_1e21_V_per_m2": 0.98, "asymmetry": 0.97, "isotope": "14N", "quadrupole_coupling_size_MHz": 0.486, "highest_NQR_line_MHz": 0.483}, "N2": {"Vzz_1e21_V_per_m2": 1.29, "asymmetry": 0.33, "Vzz_axis": "at 30° to its shortest bond (to Hf)", "isotope": "14N", "quadrupole_coupling_size_MHz": 0.639, "highest_NQR_line_MHz": 0.532}, "N3": {"Vzz_1e21_V_per_m2": 1.19, "asymmetry": 0.52, "Vzz_axis": "at 62° to its shortest bond (to Hf)", "isotope": "14N", "quadrupole_coupling_size_MHz": 0.59, "highest_NQR_line_MHz": 0.519}, "N4": {"Vzz_1e21_V_per_m2": 1.25, "asymmetry": 0.61, "Vzz_axis": "at 80° to its shortest bond (to Hf)", "isotope": "14N", "quadrupole_coupling_size_MHz": 0.62, "highest_NQR_line_MHz": 0.56}, "N5": {"Vzz_1e21_V_per_m2": -1.33, "asymmetry": 0.76, "Vzz_axis": "at 45° to its shortest bond (to Hf)", "isotope": "14N", "quadrupole_coupling_size_MHz": 0.656, "highest_NQR_line_MHz": 0.617}, "N6": {"Vzz_1e21_V_per_m2": 1.33, "asymmetry": 0.8, "Vzz_axis": "at 64° to its shortest bond (to Hf)", "isotope": "14N", "quadrupole_coupling_size_MHz": 0.657, "highest_NQR_line_MHz": 0.624}, "N7": {"Vzz_1e21_V_per_m2": 1.18, "asymmetry": 0.87, "Vzz_axis": "at 29° to its shortest bond (to Hf)", "isotope": "14N", "quadrupole_coupling_size_MHz": 0.581, "highest_NQR_line_MHz": 0.562}, "N8": {"Vzz_1e21_V_per_m2": 1.14, "asymmetry": 0.95, "Vzz_axis": "at 41° to its shortest bond (to Hf)", "isotope": "14N", "quadrupole_coupling_size_MHz": 0.565, "highest_NQR_line_MHz": 0.557}, "N9": {"Vzz_1e21_V_per_m2": 1.4, "asymmetry": 0.75, "Vzz_axis": "at 82° to its shortest bond (to Hf)", "isotope": "14N", "quadrupole_coupling_size_MHz": 0.693, "highest_NQR_line_MHz": 0.65}, "N10": {"Vzz_1e21_V_per_m2": 1.26, "asymmetry": 0.73, "Vzz_axis": "at 56° to its shortest bond (to Hf)", "isotope": "14N", "quadrupole_coupling_size_MHz": 0.625, "highest_NQR_line_MHz": 0.583}, "N11": {"Vzz_1e21_V_per_m2": -1.32, "asymmetry": 0.94, "Vzz_axis": "at 56° to its shortest bond (to Hf)", "isotope": "14N", "quadrupole_coupling_size_MHz": 0.651, "highest_NQR_line_MHz": 0.642}, "N12": {"Vzz_1e21_V_per_m2": 1.51, "asymmetry": 0.7, "Vzz_axis": "at 65° to its shortest bond (to Hf)", "isotope": "14N", "quadrupole_coupling_size_MHz": 0.744, "highest_NQR_line_MHz": 0.689}, "N13": {"Vzz_1e21_V_per_m2": 1.36, "asymmetry": 0.89, "Vzz_axis": "at 63° to its shortest bond (to Hf)", "isotope": "14N", "quadrupole_coupling_size_MHz": 0.674, "highest_NQR_line_MHz": 0.656}, "N14": {"Vzz_1e21_V_per_m2": 1.51, "asymmetry": 0.33, "Vzz_axis": "at 67° to its shortest bond (to Hf)", "isotope": "14N", "quadrupole_coupling_size_MHz": 0.745, "highest_NQR_line_MHz": 0.619}, "N15": {"Vzz_1e21_V_per_m2": 1.2, "asymmetry": 0.99, "isotope": "14N", "quadrupole_coupling_size_MHz": 0.593, "highest_NQR_line_MHz": 0.592}, "N16": {"Vzz_1e21_V_per_m2": -1.21, "asymmetry": 0.86, "Vzz_axis": "at 31° to its shortest bond (to Hf)", "isotope": "14N", "quadrupole_coupling_size_MHz": 0.597, "highest_NQR_line_MHz": 0.577}}}, "ground_state": {"method": "r²SCAN", "program": "dft", "energy_above_hull_meV_per_atom": 0, "magnetic_order": "none"}, "notes_on_the_results": {"notes": ["By Löwdin's projections, N12's p orbital along the axis of Vzz holds 1.41 electrons, and the two across it 1.45 each on average; N14's p orbital along the axis of Vzz holds 1.41 electrons, and the two across it 1.45 each on average; N9's p orbital along the axis of Vzz holds 1.42 electrons, and the two across it 1.45 each on average. These counts move charge from anions to cations, so they compare only between sites with like neighbours, and to about 0.03 electron. In our tests an imbalance of under 0.2 electron followed the gradient poorly.", "Where the asymmetry is near 1, Vzz's sign and axis say little."]}, "run_times": {"this_property": ["r²SCAN single point with electric field gradients (40 atoms, 96 k-points): 72 s on 16 vCPUs (Intel Xeon).", "r²SCAN single point (40 atoms, 96 k-points): 2.6 min on 16 vCPUs (AMD EPYC).", "Together these used 60 vCPU-minutes."]}}